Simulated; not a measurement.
{"formula": "BaMnRhAs2", "space_group": "I-4m2", "property": "plasma frequency and Fermi velocity", "method": {"name": "r²SCAN", "program": "The DFT code and BoltzTraP2 26.3.1", "known_error": "In our tests on 28 metals, its plasma frequencies missed the measured ones by 13% in the median and were mostly too high, most of all in the magnets Fe and FeSn, at 1.7 and 2.6 times the measured."}, "notes": ["BoltzTraP2 interpolated the bands from 262 irreducible k-points. The sums over the Fermi surface are at 300 K, without spin–orbit coupling, averaged over magnetic domains. The plasma frequency is Drude's, unscreened. All electrons are taken to have one mean free path λ, which isn't calculated. Correlations that make electrons heavier are left out.", "These are the figures of the magnetic order that is given, and can change much with that order.", "The remaining notes are on the crystal's structure and ground state.", "r²SCAN can give a metal moments that are too large, or that the real one lacks, and can choose the wrong order."], "caution": "The crystal's structure or ground state is in some doubt; see the notes after the results.", "values": {"plasma_frequency_eV": 2.27, "rms_fermi_velocity_1e5_m_per_s": 3.12, "resistivity_times_mean_free_path_1e-16_ohm_m2": 30.8, "lowest_plasma_frequency_eV": 1.81, "highest_plasma_frequency_eV": 2.47, "resistivity_times_mean_free_path_along_best_axis_1e-16_ohm_m2": 25.9, "resistivity_times_mean_free_path_along_worst_axis_1e-16_ohm_m2": 49.7}, "structure": {"cell": {"a": 4.103, "c": 12.96}, "sites": [["Ba", "2a", 0, 0, 0], ["Mn", "2c", 0, 0.5, 0.25], ["Rh", "2d", 0, 0.5, 0.75], ["As", "4e", 0, 0, 0.3577]], "relaxed_in": "r²SCAN", "starting_structure": "a calculated one from the Open Quantum Materials Database"}, "ground_state": {"method": "r²SCAN", "program": "dft", "energy_above_hull_meV_per_atom": 79, "magnetic_order": "antiferromagnetic"}, "notes_on_the_results": {"notes": ["The plasma frequency is 2.47 eV in the ab plane and 1.81 along c, with a root mean square of 2.27. On their own k-mesh, these sums have 0.44 states per eV and atom at the Fermi level.", "The resistivity times λ is 25.9 × 10⁻¹⁶ Ω m² in the ab plane and 49.7 along c, with a harmonic mean of 30.8.", "The remaining notes are on the crystal's structure and ground state.", "In its magnetic order, a distortion strains the crystal by up to 0.4% and shifts atoms by up to 0.02 Å, which is averaged out in the structure that is given."]}, "run_times": {"this_property": ["r²SCAN single point with band energies, 3 runs (10 atoms, 432 k-points, spin-polarised): from 29 s (bands at 109 k-points) to 63 s (bands at 320 k-points) on 16 vCPUs (AMD EPYC), summing to 2.4 min.", "BoltzTraP2, band interpolation and Boltzmann transport, 2 runs (10 atoms, 12 bands): 4 s (109 irreducible k-points) and 4 s (262 irreducible k-points) on 4 vCPUs (Intel Xeon).", "Together these used 38 vCPU-minutes."]}}